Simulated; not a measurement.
{"formula": "TaPd9Al2", "space_group": "P4/mmm", "property": "electric field gradients and quadrupole couplings", "method": {"name": "r²SCAN", "program": "our DFT code", "known_error": "In our tests on 74 crystals, 83 quadrupole couplings of various elements lay typically 10% from the measured ones, and within 25% four times in five, though small ones can be far off."}, "notes": ["The gradients are for atoms at rest. Vzz is the tensor's principal value of largest size. A coupling is the size of eQVzz/h, for the isotope's tabulated quadrupole moment Q (Stone, IAEA, INDC(NDS)-0833, 2021). A site's number counts its element's sites in the structure's order.", "Spin–orbit coupling is left out, which can move the gradients at and beside Ta. In our tests it moved some heavy elements' by next to nothing, and Bi's in Bi₂Se₃ by over half."], "caution": "Some of these results are doubtful; see the notes after them.", "structure": {"cell": {"a": 3.898, "c": 11.655}, "sites": [["Ta", "1a", 0, 0, 0], ["Pd", "1c", 0.5, 0.5, 0], ["Pd", "2e", 0, 0.5, 0.5], ["Pd", "2h", 0.5, 0.5, 0.333], ["Pd", "4i", 0, 0.5, 0.1658], ["Al", "2g", 0, 0, 0.3417]], "relaxed_in": "r²SCAN", "starting_structure": "a calculated one from the Alexandria database"}, "values": {"sites": {"Ta": {"Vzz_1e21_V_per_m2": -0.54, "asymmetry": 0.0, "isotope": "181Ta", "quadrupole_coupling_size_MHz": 41.0, "highest_NQR_line_MHz": 8.8}, "Pd1": {"Vzz_1e21_V_per_m2": -9.66, "asymmetry": 0.0, "isotope": "105Pd", "quadrupole_coupling_size_MHz": 154, "highest_NQR_line_MHz": 46.3}, "Pd2": {"Vzz_1e21_V_per_m2": -7.17, "asymmetry": 0.19, "isotope": "105Pd", "quadrupole_coupling_size_MHz": 114, "highest_NQR_line_MHz": 34.1}, "Pd3": {"Vzz_1e21_V_per_m2": -6.61, "asymmetry": 0.0, "isotope": "105Pd", "quadrupole_coupling_size_MHz": 105, "highest_NQR_line_MHz": 31.6}, "Pd4": {"Vzz_1e21_V_per_m2": -8.01, "asymmetry": 0.06, "isotope": "105Pd", "quadrupole_coupling_size_MHz": 128, "highest_NQR_line_MHz": 38.3}, "Al": {"Vzz_1e21_V_per_m2": 0.09, "asymmetry": 0.0, "Vzz_axis": "along c", "isotope": "27Al", "quadrupole_coupling_size_MHz": 0.312, "highest_NQR_line_MHz": 0.094}}}, "ground_state": {"method": "r²SCAN", "program": "our DFT code", "energy_above_hull_meV_per_atom": 8, "magnetic_order": "none"}, "notes_on_the_results": {"notes": ["At Al, a coarser mesh of k-points changes the gradient by 11%.", "By Löwdin's projections, Al's p orbital along the axis of Vzz holds 0.69 electrons, and the two across it 0.68 each on average. These counts move charge from anions to cations, so they compare only between sites with like neighbours, and to about 0.03 electron. In our tests an imbalance of under 0.2 electron followed the gradient poorly.", "The gradient at Pd1, Pd2, Pd3 and Pd4 is what is left of large parts that cancel. In our repeats of gradients over 0.3 × 10²¹ V/m² that passed our other checks, our DFT code's and VASP's sizes differed by over a quarter at 3 of 36 sites of Pd and 12 of 55 of Pt.", "At Ta, Pd1, Pd2, Pd3 and Pd4, a coarser mesh of k-points may change the gradient by up to a quarter, or by 0.04 × 10²¹ V/m² where it is small."]}, "run_times": {"this_property": ["Our DFT code, r²SCAN single point with electric field gradients (12 atoms, 1,024 k-points): 10 s on 16 vCPUs (AMD EPYC).", "Our DFT code, r²SCAN single point with electric field gradients (12 atoms, 486 k-points): 23 s on 4 vCPUs (AMD EPYC).", "Our DFT code, r²SCAN single point (12 atoms, 486 k-points): 33 s on 4 vCPUs (AMD EPYC).", "Together these used 6.4 vCPU-minutes."]}}